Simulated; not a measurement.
{"formula": "C7H3AgN2O6", "space_group": "P2_1/c", "property": "surface energy and band edges", "of": {"face": "(0 0 1)", "termination": "O, with Ag at 0.56 Å beneath it as cut"}, "method": {"name": "r²SCAN+rVV10 on a slab, with HSE06 for the band edges that are marked so", "program": "dft", "known_error": "In our tests on ten faces, ionisation energies were on average 0.4 eV off in HSE06 and 0.8 in r²SCAN, and up to 1.1 and 1.7 too low (MgO), and seven faces' affinities 0.3 and 0.4 eV off on average, and up to 0.9 and 1.2; the surface energy is untested."}, "notes": ["Layers, chains or molecules can stay where the learned potential left them, with forces under the limit, so the outer atoms' moves are unsure.", "The cut isn't flat, but goes round some atoms.", "The cut breaks 4.1 Ag–O (2.22 Å) bonds per nm², besides 8.2 Ag–O (2.74 to 2.90 Å) and 2.0 Ag–Ag (2.80 Å) contacts, for the two new faces together.", "The slab is bare and stoichiometric. A learned potential (PET-OMat) chose its cut and starting positions, from which r²SCAN+rVV10 relaxed it, with its middle held. A reconstruction may have been missed.", "The remaining notes are on the crystal's structure and ground state.", "r²SCAN+rVV10 puts Cu's and Ag's filled d levels too high, so such a compound's gap is typically 0.6 to 1.1 eV too narrow, and can close."], "values": {"surface_energy_J_per_m2": 0.39, "ionisation_energy_eV": 6.21, "electron_affinity_eV": 5.04, "ionisation_energy_hse06_eV": 6.97, "electron_affinity_hse06_eV": 4.62, "gap_at_face_eV": 1.16, "tensile_surface_stress_averaged_over_directions_N_per_m": -0.2, "outer_atoms_move_out_from_slab_middle_A": {"O": -0.02}}, "structure": {"cell": {"a": 5.401, "b": 9.082, "c": 16.032, "beta": 94.17}, "sites": [["Ag", "4e", 0.186, 0.0882, 0.4698], ["C", "4e", 0.2201, 0.5117, 0.6753], ["C", "4e", 0.3108, 0.5434, 0.1411], ["C", "4e", 0.3432, 0.6373, 0.2876], ["C", "4e", 0.3251, 0.0622, 0.111], ["C", "4e", 0.3228, 0.5113, 0.7573], ["C", "4e", 0.4531, 0.5613, 0.2247], ["C", "4e", 0.4565, 0.6376, 0.368], ["O", "4e", 0.0821, 0.1061, 0.9189], ["O", "4e", 0.1081, 0.1543, 0.7877], ["O", "4e", 0.0985, 0.5997, 0.1344], ["O", "4e", 0.1263, 0.7339, 0.9156], ["O", "4e", 0.4129, 0.0312, 0.5866], ["O", "4e", 0.4352, 0.7131, 0.5048], ["N", "4e", -0.0057, 0.5972, 0.6549], ["N", "4e", 0.3313, 0.7113, 0.4344], ["H", "4e", 0.1651, 0.6899, 0.2741], ["H", "4e", 0.2423, 0.0598, 0.0477], ["H", "4e", 0.2322, 0.5688, 0.8057]], "relaxed_in": "r²SCAN+rVV10", "starting_structure": "a measured one from the Crystallography Open Database", "slab": {"atoms": 152, "thickness_A": 32.0, "surface_cell": {"a": 5.4, "b": 9.08, "gamma": 90.0}}}, "ground_state": {"method": "r²SCAN+rVV10", "program": "dft", "energy_above_hull_meV_per_atom": 531, "magnetic_order": "none"}, "notes_on_the_results": {"notes": ["The remaining notes are on the crystal's structure and ground state.", "Its volume ends 8% smaller and its cell's b ends 7% shorter than in the measured structure from which it began. The calculation leaves out thermal and zero-point expansion."]}, "run_times": {"this_property": ["The learned potential PET-OMat, first guess at the structure, which DFT may not use (76 atoms): 29 s on 4 vCPUs (AMD EPYC).", "The learned potential PET-OMat, screening and relaxations of candidate slabs, 5 runs: from 10 s (at most 128 atoms) to 8.7 min (at most 200 atoms, 3 faces) on 16 vCPUs (Intel Xeon), summing to 21 min.", "r²SCAN+rVV10 relaxation in a fixed cell, 6 runs (cell with vacuum): from 34 s (76 atoms, 6 k-points, 11 steps) to 2.7 min (228 atoms, 3 k-points, 12 steps) on 16 vCPUs, summing to 9.3 min.", "r²SCAN+rVV10 single point, 12 runs: from 13 s (76 atoms, 24 k-points) to 94 s (228 atoms, 8 k-points, cell with vacuum) on 16 vCPUs, summing to 8.0 min.", "r²SCAN+rVV10 single point with band energies, 5 runs: from 8 s (76 atoms, 18 k-points, bands at 1 k-point) to 3.8 min (228 atoms, 8 k-points, bands at 22 k-points, cell with vacuum) on 16 vCPUs (AMD EPYC), summing to 7.7 min.", "HSE06 single point with band energies (76 atoms, 18 k-points, bands at 3 k-points): 51 s on 32 vCPUs (AMD EPYC).", "HSE06 single point, 3 runs (cell with vacuum): from 59 s (76 atoms, 6 k-points) to 2.8 min (152 atoms, 3 k-points) on 16 vCPUs (AMD EPYC), summing to 6.0 min.", "Together these used 14 vCPU-hours.", "These runs were for 3 cuts of its faces together."]}}